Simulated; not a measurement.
{"title": "Si₂H₆(g) + H* → SiH₃* + SiH₄(g), at a surface Si atom on H-covered Si(001)-2×1", "sort": "exchange with a surface group", "process": "epitaxy on Si from the vapour, or its doping, pretreatment or contamination", "equation": "Si₂H₆(g) + H* → SiH₃* + SiH₄(g)", "surface": "H-covered Si(001)-2×1: rows of dimers, eight to a cell. Each dangling bond bears H. The site is a surface Si atom. In the equation, * marks a group on the surface.", "molecules": ["disilane"], "series": [{"series": "exchange with a surface group, as the reaction changes (crystal: Si; face: (001)-2×1; cover of the other sites: H; at a surface Si atom)", "what_changes": "the reaction", "here": "Si₂H₆(g) + H* → SiH₃* + SiH₄(g)"}, {"series": "exchange with a surface group, as the crystal changes (reaction: Si₂H₆(g) + H* → SiH₃* + SiH₄(g); face: (001)-2×1; cover of the other sites: H)", "what_changes": "the crystal", "here": "Si, at a surface Si atom"}, {"series": "exchange with a surface group, as the crystal changes (reaction: Si₂H₆(g) + H* → SiH₃* + SiH₄(g); face: (001)-2×1; cover of the other sites: H; strain: that of growth on Si; at a surface Si atom)", "what_changes": "the crystal", "here": "Si"}, {"series": "exchange with a surface group, as the face changes (reaction: Si₂H₆(g) + H* → SiH₃* + SiH₄(g); crystal: Si; cover of the other sites: H)", "what_changes": "the face", "here": "(001)-2×1, at a surface Si atom"}, {"series": "exchange with a surface group, as the site's atoms change (reaction: Si₂H₆(g) + H* → SiH₃* + SiH₄(g); crystal: Si; face: (001)-2×1; cover of the other sites: H)", "what_changes": "the site's atoms", "here": "at a surface Si atom"}, {"series": "exchange with a surface group, as the strain changes (reaction: Si₂H₆(g) + H* → SiH₃* + SiH₄(g); crystal: Si; face: (001)-2×1; cover of the other sites: H; at a surface Si atom)", "what_changes": "the strain", "here": "none"}, {"series": "exchange with a surface group, as a guest atom changes (reaction: Si₂H₆(g) + H* → SiH₃* + SiH₄(g); crystal: Si; face: (001)-2×1; cover of the other sites: H; at a surface Si atom)", "what_changes": "a guest atom", "here": "none"}], "method": {"slab": "The slab has 7 atomic layers, and was built at the bulk's r²SCAN+rVV10 lattice constants. Its lowest two layers are held, as is the underside's ending of H. The top's reconstruction and cover were chosen, and weren't tested against others. For this record DFT relaxed all but the 64 held atoms of the slab's 160 (Si₁₁₂H₄₈), in a periodic cell of 15.37 by 15.37 Å at 90° (2.36 nm²) that is 27.5 Å high.", "dft": "Plane-wave PAW DFT in our DFT code, with a cutoff of 510 eV (around which the plane waves fade out), the single k-point (0.25, 0.25), Gaussian smearing of 0.02 eV and a dipole correction. Each gas is one molecule in a box, at the same cutoff. Structures were converged on r²SCAN+rVV10's own forces, to 0.03 eV/Å unless a doubt says otherwise, by our optimiser, in which a learned potential only chooses the next point. Each energy is then a single point with a search for lower electronic states, magnetic ones included. The values in HSE06-D3(BJ), rev-vdW-DF2, RPBE and ωB97M-V are such single points on r²SCAN+rVV10's structures, and not those methods' own minima or saddles. RPBE has no dispersion term, so can put a state that dispersion binds, as it does a large adsorbed molecule, far too high.", "search": "Paths were searched with the potential PET-MAD (PET-MAD-S 1.6, learned from r²SCAN without spin), with D3(BJ) added. From 2 choices of reacting atoms it relaxed 144 poses with the bonds half made, tried to climb from 26 of them to saddles, and drove the bonds from 10 other starts, and found 15 paths, repeats included. The choices were of these sorts: the two bonds swap partners; the molecule's Si atom gives one of its own H atoms to the leaving group, and takes the surface's. 4 of the lowest paths were then tried in DFT. The record gives one that runs downhill from the gas if there is one, and otherwise the lowest, preferring those without side reactions. Each saddle has a negative curvature in DFT, and was followed down on both sides. A lower path, or another reaction altogether, may exist. Any barrier between the gas and the path's start wasn't searched for in DFT.", "clusters": "A value “on a cluster” is the slab's in ωB97M-V, plus the named method's less ωB97M-V's on H16Si6, which is cut from each structure around the reacting atoms, with H on its 8 cut bonds. A gas is its own cluster. Those runs are our DFT code's, all-electron and scalar-relativistic, with the functionals in x2c-TZVPPall with added diffuse functions, and with no counterpoise correction. CCSD(T) is on restricted Hartree–Fock orbitals, with a frozen core and frozen natural orbitals, in x2c-TZVPPall, and MP2 adds the step to x2c-QZVPPall with diffuse functions, without extrapolating. Whatever the cluster leaves out, such as most of a molecule's binding by dispersion, stays the hybrid's. As a test of the cut, the change from r²SCAN+rVV10 to ωB97M-V in the barrier differs by 0.06 eV between cluster and slab, or 3% of that value.", "zero_point_terms": "They are harmonic, from the vibrations of 14 atoms at and around the reacting bonds, with all the others held. Each is for r²SCAN+rVV10's own states, and needn't suit a method whose value is between others.", "warnings": "The optimiser's points go through the program's interface for dynamics, which can warn of a trajectory's energy whenever the search jumps to an unrelated structure. A real change of electronic state at a given structure shows against its single point, and is then listed as a doubt."}, "known_errors": ["This sort of step hasn't been checked against measurements. Where 17 of our saddles' energies from the gas were set against experiments, mostly for small molecules on silicon and metals, r²SCAN+rVV10 was off by 0.38 eV on average (70% of their mean size), and too low in 16. On the same structures the error was 0.30 eV (55%) in rev-vdW-DF2, 0.28 eV (51%) in RPBE.", "In 94 random steps of this kind, a second search with two to four times the tries found a path more than 0.1 eV lower, or one with no barrier, in 6, where barriers averaged 1.0 eV. Six slower ones hadn't ended, and neither search can find a mechanism that wasn't among its routes.", "On our structures, mostly of non-metals, VASP's single points repeated 133 of r²SCAN+rVV10's barriers to 0.008 eV on average (1% of their mean size), and 159 reaction energies to 0.012 eV (1%). A finer k-mesh moved such values by under 0.01 eV on average (under 1%), and by 0.17 eV at most.", "Energies are electronic ones, extrapolated to no smearing, with no zero-point, thermal or entropy terms and no spin–orbit coupling. They hold for this slab and coverage, and the slab's size wasn't varied for this case."], "reacting_bonds": {"site_and_mechanism": "the molecule's Si atom gives one of its own H atoms to the leaving group, and takes the surface's", "bonds_to_form": ["Si161–Si11", "Si161–H159", "H166–Si162"], "bonds_to_break": ["Si161–Si162", "Si161–H166", "Si11–H159"]}, "outcome": "One saddle was found on the path.", "values": [{"quantity": "barrier", "definition": "The energy of the saddle less that of the adsorbed complex. The path itself starts 0.09 eV above the latter, and no barrier between those two was calculated.", "eV": {"r²SCAN+rVV10": 1.87, "CCSD(T) on a cluster": 2.03, "HSE06-D3(BJ)": 1.88, "rev-vdW-DF2": 1.76, "RPBE": 1.55, "ωB97M-V": 1.92}, "agreement": "The slab's 4 methods with dispersion span 0.16 eV, or 9% of r²SCAN+rVV10's value.", "zero_point_term_to_add_eV": {"r²SCAN+rVV10": -0.05}}, {"quantity": "saddle's energy from the gas", "definition": "The energy of the saddle less that of the reactants apart. It's negative where the saddle lies below the gas's level.", "eV": {"r²SCAN+rVV10": 1.53, "CCSD(T) on a cluster": 1.55, "HSE06-D3(BJ)": 1.35, "rev-vdW-DF2": 1.41, "RPBE": 1.94, "ωB97M-V": 1.43}, "agreement": "The slab's 4 methods with dispersion agree on the sign, and span 0.18 eV, or 12% of r²SCAN+rVV10's value. RPBE, without dispersion, has the same sign as r²SCAN+rVV10.", "zero_point_term_to_add_eV": {"r²SCAN+rVV10": -0.01}}, {"quantity": "reverse barrier", "definition": "The energy of the saddle less that of the path's end.", "eV": {"r²SCAN+rVV10": 1.96, "CCSD(T) on a cluster": 2.08, "HSE06-D3(BJ)": 1.94, "rev-vdW-DF2": 1.86, "RPBE": 1.86, "ωB97M-V": 1.95}, "agreement": "The slab's 4 methods with dispersion span 0.10 eV, or 5% of r²SCAN+rVV10's value.", "zero_point_term_to_add_eV": {"r²SCAN+rVV10": -0.03}}, {"quantity": "largest rise", "definition": "Each method's own largest rise from one state to a later one, between the reactants and the products, among the states that it calculated. In r²SCAN+rVV10 it's from the adsorbed complex to the saddle.", "eV": {"r²SCAN+rVV10": 1.87, "CCSD(T) on a cluster": 2.03, "HSE06-D3(BJ)": 1.88, "rev-vdW-DF2": 1.76, "RPBE": 1.94, "ωB97M-V": 1.92}, "agreement": "The slab's 4 methods with dispersion span 0.16 eV, or 9% of r²SCAN+rVV10's value.", "zero_point_term_to_add_eV": {"r²SCAN+rVV10": -0.05}}, {"quantity": "adsorption energy", "definition": "The energy of the adsorbed complex less that of the reactants apart. It's negative where the gas binds, before it reacts. Only places near the reacting sites were searched.", "eV": {"r²SCAN+rVV10": -0.34, "CCSD(T) on a cluster": -0.47, "HSE06-D3(BJ)": -0.53, "rev-vdW-DF2": -0.35, "RPBE": 0.39, "ωB97M-V": -0.49}, "agreement": "The slab's 4 methods with dispersion agree on the sign, and span 0.19 eV, or 56% of r²SCAN+rVV10's value. RPBE, without dispersion, has the opposite sign to r²SCAN+rVV10.", "zero_point_term_to_add_eV": {"r²SCAN+rVV10": 0.04}}, {"quantity": "reaction energy", "definition": "The energy of the products apart less that of the reactants apart. It's negative where the step releases energy. The surface after was relaxed from this path's end, and may not be in its lowest form.", "eV": {"r²SCAN+rVV10": -0.29, "CCSD(T) on a cluster": -0.34, "HSE06-D3(BJ)": -0.39, "rev-vdW-DF2": -0.32, "RPBE": -0.11, "ωB97M-V": -0.33}, "agreement": "The slab's 4 methods with dispersion agree on the sign, and span 0.10 eV, or 34% of r²SCAN+rVV10's value. RPBE, without dispersion, has the same sign as r²SCAN+rVV10.", "zero_point_term_to_add_eV": {"r²SCAN+rVV10": -0.01}}, {"quantity": "reaction energy before anything leaves", "definition": "The energy of the path's end less that of the reactants apart.", "eV": {"r²SCAN+rVV10": -0.43, "CCSD(T) on a cluster": -0.53, "HSE06-D3(BJ)": -0.59, "rev-vdW-DF2": -0.46, "RPBE": 0.08, "ωB97M-V": -0.53}, "agreement": "The slab's 4 methods with dispersion agree on the sign, and span 0.16 eV, or 37% of r²SCAN+rVV10's value. RPBE, without dispersion, has the opposite sign to r²SCAN+rVV10.", "zero_point_term_to_add_eV": {"r²SCAN+rVV10": 0.02}}, {"quantity": "desorption energy of what leaves", "definition": "The energy of the products apart less that of the path's end. It includes the surface's relaxation afterwards, and no barrier to it was searched for.", "eV": {"r²SCAN+rVV10": 0.14, "CCSD(T) on a cluster": 0.18, "HSE06-D3(BJ)": 0.2, "rev-vdW-DF2": 0.13, "RPBE": -0.18, "ωB97M-V": 0.2}, "agreement": "The slab's 4 methods with dispersion agree on the sign, and span 0.07 eV, or 50% of r²SCAN+rVV10's value. RPBE, without dispersion, has the opposite sign to r²SCAN+rVV10.", "zero_point_term_to_add_eV": {"r²SCAN+rVV10": -0.03}}], "rate_constants": {"about": "log₁₀ of rates in s⁻¹ over one saddle at one site, by harmonic transition-state theory. Each takes its method's energies, and r²SCAN+rVV10's quantum vibrations of the atoms that the zero-point terms cover, with those under 50 cm⁻¹ raised to that. The spread is that of the methods with dispersion. It isn't the whole error, since tunnelling, other paths, anharmonic motion and the other atoms' entropy are left out. None is given where a barrier is too low for the theory, or from a molecule that the method binds by under 3kT. They haven't been checked against measurements, and aren't rates of growth or etching.", "tables": [{"of": "From the gas over the saddle. It's for a free site and an ideal gas at 1 Torr, and holds while adsorbed molecules mostly desorb again. None is given where they would mostly fill the site.", "rates": [{"celsius": 400, "log10_per_second": {"r²SCAN+rVV10": -9.5, "CCSD(T) on a cluster": -9.7, "HSE06-D3(BJ)": -8.1, "rev-vdW-DF2": -8.6, "RPBE": -12.5, "ωB97M-V": -8.7}, "spread_in_decades": 1.6}, {"celsius": 600, "log10_per_second": {"r²SCAN+rVV10": -6.7, "CCSD(T) on a cluster": -6.8, "HSE06-D3(BJ)": -5.6, "rev-vdW-DF2": -6.0, "RPBE": -9.0, "ωB97M-V": -6.1}, "spread_in_decades": 1.2}, {"celsius": 800, "log10_per_second": {"r²SCAN+rVV10": -4.9, "CCSD(T) on a cluster": -5.0, "HSE06-D3(BJ)": -4.0, "rev-vdW-DF2": -4.3, "RPBE": -6.8, "ωB97M-V": -4.4}, "spread_in_decades": 1.0}, {"celsius": 1000, "log10_per_second": {"r²SCAN+rVV10": -3.6, "CCSD(T) on a cluster": -3.7, "HSE06-D3(BJ)": -2.9, "rev-vdW-DF2": -3.2, "RPBE": -5.2, "ωB97M-V": -3.2}, "spread_in_decades": 0.8}]}, {"of": "From the adsorbed complex over the saddle. The molecule can desorb instead, so this doesn't rank gases by how readily they react.", "rates": [{"celsius": 400, "log10_per_second": {"r²SCAN+rVV10": -1.1, "CCSD(T) on a cluster": -2.3, "HSE06-D3(BJ)": -1.2, "rev-vdW-DF2": -0.3, "RPBE": null, "ωB97M-V": -1.5}, "spread_in_decades": 2.0}, {"celsius": 600, "log10_per_second": {"r²SCAN+rVV10": 2.1, "CCSD(T) on a cluster": 1.1, "HSE06-D3(BJ)": 2.0, "rev-vdW-DF2": 2.7, "RPBE": null, "ωB97M-V": 1.8}, "spread_in_decades": 1.6}, {"celsius": 800, "log10_per_second": {"r²SCAN+rVV10": 4.0, "CCSD(T) on a cluster": 3.3, "HSE06-D3(BJ)": 4.0, "rev-vdW-DF2": 4.5, "RPBE": null, "ωB97M-V": 3.8}, "spread_in_decades": 1.2}, {"celsius": 1000, "log10_per_second": {"r²SCAN+rVV10": null, "CCSD(T) on a cluster": 4.8, "HSE06-D3(BJ)": 5.4, "rev-vdW-DF2": null, "RPBE": null, "ωB97M-V": 5.2}}]}]}, "notes": ["HSE06-D3(BJ)'s values are less sure, since the program warned of the saddle (dispersion reference change)."], "states": {"about": "All of these are r²SCAN+rVV10's, unless a key names another method. An atom's number is its place in the cell, and a bonded neighbour is any atom within about 1.3 times the sum of the covalent radii, which at a saddle can be a mere contact. Energies count from the surface before the step, with any arriving gas far away. An imaginary wavenumber is from DFT's curvature along a direction that the optimiser's model gave, so its size is a lower limit. Stiff vibrations are the harmonic ones above 1300 cm⁻¹, of the atoms around the reacting bonds alone. Bader's charges are left out where their basins were doubtful, and on a slab with covalent bonds between like atoms, where their signs can mislead. Löwdin's are on another scale, and are too positive by the electrons that their orbitals miss, as their mean shows. A slab's gap and edges are those of the whole thin slab at its k-points, surface states and underside included, so they aren't the material's own. Those points omit Γ, so they can overstate even the slab's gap, and serve only to compare states. Where a molecule has no bound empty level, its LUMO is a state of its box. The dipole is the whole cell's, and is positive where its positive end is on top.", "in_order": [{"state": "the surface before the step", "is": "a minimum", "lengths_Å": {"Si11–H159": 1.49}, "stiff_vibrations_per_cm": [2154, 2161], "bonded_neighbours_Å": {"Si11": "H159 1.49, Si23 2.36, Si27 2.36, Si12 2.41", "H159": "Si11 1.49"}, "loewdin_charges_e": {"Si11": 0.15, "H159": -0.04, "mean of all atoms": 0.04}, "gap_eV": {"r²SCAN+rVV10": 1.98, "HSE06-D3(BJ)": 2.43}, "band_edges_from_the_vacuum_eV": {"r²SCAN+rVV10": {"highest_filled": -5.37, "lowest_empty": -3.4}, "HSE06-D3(BJ)": {"highest_filled": -5.62, "lowest_empty": -3.19}}, "dipole_e_Å": 0.21}, {"state": "the arriving gas", "is": "a molecule of Si₂H₆", "lengths_Å": {"H166–Si162": 3.17, "Si161–Si162": 2.34, "Si161–H166": 1.48}, "stiff_vibrations_per_cm": [2209, 2214, 2215, 2216, 2224, 2225], "bonded_neighbours_Å": {"Si161": "H166 1.48, H167 1.48, H168 1.48, Si162 2.34", "Si162": "H165 1.48, H164 1.48, H163 1.48, Si161 2.34", "H166": "Si161 1.48"}, "loewdin_charges_e": {"Si161": 0.4, "Si162": 0.4, "H166": -0.07, "mean of all atoms": 0.05}, "homo_lumo_gap_eV": {"r²SCAN+rVV10": 7.19, "HSE06-D3(BJ)": 7.45}}, {"state": "the adsorbed complex", "is": "a minimum off the path, the lowest that was found with the gas whole, which may lie at another site", "energy_eV": -0.34, "lengths_Å": {"H166–Si162": 3.19, "Si161–Si162": 2.35, "Si161–H166": 1.49, "Si161–H154": 2.81, "Si162–H159": 2.82}, "stiff_vibrations_per_cm": [2145, 2158, 2184, 2192, 2202, 2208, 2210, 2216], "bonded_neighbours_Å": {"H154": "Si10 1.49", "H159": "Si11 1.49", "Si161": "H166 1.49, H167 1.49, H168 1.49, Si162 2.35", "Si162": "H164 1.49, H165 1.49, H163 1.49, Si161 2.35", "H166": "Si161 1.49"}, "loewdin_charges_e": {"H154": -0.07, "H159": -0.07, "Si161": 0.37, "Si162": 0.37, "H166": -0.06, "mean of all atoms": 0.04}, "gap_eV": {"r²SCAN+rVV10": 1.97, "HSE06-D3(BJ)": 2.43}, "dipole_e_Å": 0.19}, {"state": "the path's start", "is": "a minimum", "energy_eV": -0.25, "lengths_Å": {"Si161–Si11": 4.78, "Si161–H159": 3.92, "H166–Si162": 3.15, "Si161–Si162": 2.34, "Si161–H166": 1.49, "Si11–H159": 1.49}}, {"state": "the saddle", "is": "a saddle", "energy_eV": 1.53, "lengths_Å": {"Si161–Si11": 3.1, "Si161–H159": 2.25, "H166–Si162": 1.57, "Si161–Si162": 2.58, "Si161–H166": 1.8, "Si11–H159": 1.51}, "angles_deg": {"Si162–Si161–Si11": 150, "H166–Si161–Si11": 173, "H159–Si11–Si161": 43, "Si162–Si161–H159": 177, "H166–Si161–H159": 146, "Si11–H159–Si161": 109, "Si161–Si162–H166": 43, "Si161–H166–Si162": 100}, "imaginary_wavenumber_per_cm": 50, "stiff_vibrations_per_cm": [1708, 2056, 2103, 2121, 2165, 2166, 2240, 2265], "bonded_neighbours_Å": {"Si11": "H159 1.51, Si23 2.36, Si27 2.36, Si12 2.40", "H159": "Si11 1.51", "Si161": "H168 1.50, H167 1.50, H166 1.80, Si162 2.58", "Si162": "H165 1.48, H164 1.48, H163 1.49, H166 1.57, Si161 2.58", "H166": "Si162 1.57, Si161 1.80"}, "loewdin_charges_e": {"Si11": 0.16, "H159": -0.04, "Si161": 0.1, "Si162": 0.6, "H166": 0.0, "mean of all atoms": 0.04}, "gap_eV": {"r²SCAN+rVV10": 1.95, "HSE06-D3(BJ)": 2.41}, "dipole_e_Å": 0.29}, {"state": "the path's end", "is": "a minimum", "energy_eV": -0.43, "lengths_Å": {"Si161–Si11": 2.35, "Si161–H159": 1.49, "H166–Si162": 1.48, "Si161–Si162": 4.01, "Si161–H166": 3.7, "Si11–H159": 3.14}, "stiff_vibrations_per_cm": [2157, 2191, 2203, 2212, 2217, 2236, 2243, 2244], "bonded_neighbours_Å": {"Si11": "Si161 2.35, Si27 2.36, Si23 2.36, Si12 2.41", "H159": "Si161 1.49", "Si161": "H168 1.49, H167 1.49, H159 1.49, Si11 2.35", "Si162": "H164 1.48, H166 1.48, H163 1.48, H165 1.48", "H166": "Si162 1.48"}, "loewdin_charges_e": {"Si11": 0.0, "H159": -0.07, "Si161": 0.4, "Si162": 0.55, "H166": -0.07, "mean of all atoms": 0.04}, "gap_eV": {"r²SCAN+rVV10": 1.97, "HSE06-D3(BJ)": 2.43}, "dipole_e_Å": 0.23}, {"state": "the surface after the step", "is": "a minimum", "lengths_Å": {"Si161–Si11": 2.34, "Si161–H159": 1.49, "Si11–H159": 3.18}, "stiff_vibrations_per_cm": [2151, 2200, 2210, 2211], "bonded_neighbours_Å": {"Si11": "Si161 2.34, Si23 2.36, Si27 2.36, Si12 2.41", "H159": "Si161 1.49", "Si161": "H168 1.49, H167 1.49, H159 1.49, Si11 2.34"}, "loewdin_charges_e": {"Si11": 0.0, "H159": -0.07, "Si161": 0.41, "mean of all atoms": 0.04}, "gap_eV": {"r²SCAN+rVV10": 1.98, "HSE06-D3(BJ)": 2.43}, "band_edges_from_the_vacuum_eV": {"r²SCAN+rVV10": {"highest_filled": -5.38, "lowest_empty": -3.4}, "HSE06-D3(BJ)": {"highest_filled": -5.63, "lowest_empty": -3.2}}, "dipole_e_Å": 0.2}, {"state": "the leaving gas", "is": "a molecule of SiH₄", "lengths_Å": {"H166–Si162": 1.48}, "stiff_vibrations_per_cm": [2238, 2243, 2243, 2244], "bonded_neighbours_Å": {"Si162": "H163 1.48, H165 1.48, H164 1.48, H166 1.48", "H166": "Si162 1.48"}, "loewdin_charges_e": {"Si162": 0.56, "H166": -0.08, "mean of all atoms": 0.05}, "homo_lumo_gap_eV": {"r²SCAN+rVV10": 8.81, "HSE06-D3(BJ)": 9.02}}]}, "structures": {"about": "Positions in Å of the reacting groups and the atoms that hold them, with the vacuum along +z. The slab is periodic in its plane, so two bonded atoms may be printed a cell apart. The minima and saddles are r²SCAN+rVV10's.", "the path's start": "Si11 8.41 7.69 14.99; Si12 10.81 7.69 14.99; Si23 7.80 5.77 13.77; Si27 7.80 9.61 13.77; H159 7.86 7.69 16.38; Si161 9.23 4.93 18.81; Si162 9.95 2.71 18.79; H163 9.38 2.00 19.97; H164 9.50 1.99 17.56; H165 11.43 2.64 18.87; H166 9.76 5.60 20.02; H167 9.71 5.67 17.62; H168 7.74 5.00 18.85", "the saddle": "Si11 8.43 7.69 14.97; Si12 10.83 7.70 14.99; Si23 7.79 5.75 13.79; Si27 7.80 9.62 13.75; H159 7.84 7.80 16.36; Si161 8.82 6.29 17.70; Si162 10.01 4.50 19.13; H163 10.01 4.05 20.56; H164 9.55 3.37 18.30; H165 11.37 5.00 18.82; H166 8.95 5.63 19.38; H167 9.13 7.56 18.45; H168 7.37 6.10 18.04", "the path's end": "Si11 8.38 7.70 15.00; Si12 10.80 7.69 15.00; Si23 7.80 5.77 13.77; Si27 7.81 9.61 13.74; H159 6.19 8.78 16.97; Si161 7.33 7.84 17.09; Si162 9.73 5.17 18.87; H163 10.86 5.81 19.59; H164 9.99 3.71 18.73; H165 9.62 5.77 17.52; H166 8.47 5.38 19.61; H167 8.25 8.35 18.14; H168 6.80 6.52 17.52"}, "run_times": ["relaxations with the learned potential PET-MAD and D3(BJ) (160 atoms): 26 s on 8 vCPUs (AMD EPYC).", "search for the step's paths with the learned potential PET-MAD and D3(BJ) (168 atoms): 6,591 s on 16 vCPUs (AMD EPYC).", "r²SCAN+rVV10 relaxation in our DFT code, with the learned potential PET-MAD choosing the steps, 5 runs (160 to 168 atoms): 46 to 111 s each on 16 vCPUs (AMD EPYC).", "r²SCAN+rVV10 single point in our DFT code, with a search for lower electronic states, 8 runs (160 to 168 atoms): 91 to 156 s each on 16 vCPUs (AMD EPYC, Intel Xeon).", "r²SCAN+rVV10 relaxation of a molecule in our DFT code, with the learned potential PET-MAD choosing the steps, 2 runs (5 to 8 atoms): 16 to 26 s each on 8 vCPUs (AMD EPYC).", "r²SCAN+rVV10 single point of a molecule in our DFT code, with a search for lower electronic states, 2 runs (5 to 8 atoms): 25 to 30 s each on 8 vCPUs (AMD EPYC).", "r²SCAN+rVV10 search for saddles and their ends in our DFT code, with the learned potential PET-MAD choosing the steps (168 atoms): 2,212 s on 16 vCPUs (AMD EPYC).", "rev-vdW-DF2 single point of a molecule in our DFT code, with a search for lower electronic states, 2 runs (5 to 8 atoms): 11 to 21 s each on 8 vCPUs (AMD EPYC).", "RPBE single point of a molecule in our DFT code, with a search for lower electronic states, 2 runs (5 to 8 atoms): 6 to 8 s each on 8 vCPUs (AMD EPYC).", "HSE06-D3(BJ) single point of a molecule in our DFT code, with a search for lower electronic states, 2 runs (5 to 8 atoms): 13 to 22 s each on 8 vCPUs (AMD EPYC).", "ωB97M-V single point of a molecule in our DFT code, with a search for lower electronic states, 2 runs (5 to 8 atoms): 43 to 54 s each on 8 vCPUs (AMD EPYC).", "rev-vdW-DF2 single point in our DFT code, with a search for lower electronic states (160 atoms): 60 s on 16 vCPUs (AMD EPYC).", "RPBE single point in our DFT code, with a search for lower electronic states (160 atoms): 47 s on 16 vCPUs (AMD EPYC).", "HSE06-D3(BJ) single point in our DFT code, with a search for lower electronic states (160 atoms): 34 s on one H200.", "ωB97M-V single point in our DFT code, with a search for lower electronic states (160 atoms): 67 s on one H200.", "rev-vdW-DF2 single points on 4 structures in our DFT code, with a search for lower electronic states (168 atoms): 403 s on 16 vCPUs (AMD EPYC).", "RPBE single points on 4 structures in our DFT code, with a search for lower electronic states (168 atoms): 237 s on 16 vCPUs (AMD EPYC).", "HSE06-D3(BJ) single points on 4 structures in our DFT code, with a search for lower electronic states (168 atoms): 94 s on one H200.", "ωB97M-V single points on 4 structures in our DFT code, with a search for lower electronic states (168 atoms): 273 s on one H200.", "r²SCAN+rVV10 force constants by finite differences in our DFT code, 5 runs (160 to 168 atoms): 451 to 1,281 s each on 16 vCPUs (AMD EPYC).", "r²SCAN+rVV10 force constants by finite differences in our DFT code, 2 runs (5 to 8 atoms): 80 to 100 s each on 8 vCPUs (AMD EPYC).", "single points of a molecule or a capped cluster in HSE06-D3(BJ), ωB97M-V, r²SCAN+rVV10, in a triple-zeta basis, in our DFT code, 7 runs (5 to 22 atoms): 5 to 22 s each on 8 vCPUs (AMD EPYC).", "CCSD(T) of a molecule or a capped cluster in a triple-zeta basis, with MP2 in a quadruple-zeta one, in our DFT code, 4 runs (5 to 17 atoms): 6 to 90 s each on 8 vCPUs (AMD EPYC).", "CCSD(T) of a molecule or a capped cluster in a triple-zeta basis, with MP2 in a quadruple-zeta one, in our DFT code, 3 runs (22 atoms): 97 to 118 s each on 16 vCPUs (AMD EPYC)."]}